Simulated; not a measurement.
{"subject": "Diffusion of N in place of O, with one O vacancy, at charge +1, along the (011) twin boundary of HfO2 (monoclinic)", "series": ["Vacancies, alone or with a guest, diffusing along the (011) twin boundary of HfO2 (monoclinic), in which the moving element or its charge changes", "Diffusion of N in place of O, with one O vacancy, at charge +1, along grain boundaries of HfO2 (monoclinic), in which the boundary changes"], "method": "Plane-wave PAW r²SCAN, at a cutoff of 540 eV, with no spin–orbit coupling, zero-point energy, tunnelling or entropy. The periodic cell has 324 sites and one defect, 9.5 Å from its images. Its size is fixed, as are the atoms at its second boundary, 17.1 Å away on one side and 15.7 Å on the other side. The perfect crystal's cell has 240 sites, and meshes that are about as dense. A learned potential proposed the defect's forms and the hops between them, some of several atoms at once, within about 4.5 Å of the boundary. An optimiser of ours then relaxed on r²SCAN's forces the forms that might be lowest, and the forms and saddles of the lowest routes, aiming at 0.03 eV/Å, on 2 k-points and with a Gaussian smearing of 0.01 eV. Those runs had no spin. For some lesser hop it found only a path that stays under the route's top, and no saddle. Hops in which atoms pass from site to site in a ring round the cell were left out. Each relaxed hop was traced from end to end, in steps that move no atom by more than about 0.7 Å, so a short one may have no points but its ends and its top. No frequencies were calculated. Each energy is a single point on 2 k-points, with a search for lower electronic states, extrapolated from a smearing of 0.01 eV. In the hybrids that search is the program's lighter one. The other methods are such single points on r²SCAN's deciding structures, on 2 k-points, scaled to their own volume of HfO2: HSE06 (510 eV, lengths × 1), DD-PBE0 (510 eV, lengths × 1.001) and PBEsol (510 eV, lengths × 0.9974). Lengths, charges and moments are r²SCAN's. DD-PBE0 is a dielectric-dependent hybrid, whose share of exact exchange, 0.22, is one over r²SCAN's electronic permittivity of the host. The cell's charge is fixed, on a uniform background, with no correction for its images. Levels are means over the k-points, counted from the perfect crystal's valence edge. One with little share near the defect is the host's. The cell's charge bends the bands, and so shifts them by tenths of an eV or more. A route is a chain of hops that carries N on without end, at least partly along the named direction, and its migration barrier is its highest point over that defect's lowest form. A guest and its vacancy or extra atom travel together, within about half the cell's width, so routes on which they part are left out. Of the host's atoms only O was sent from site to site, so forms and routes with antisites weren't sought, though any that turned up count. They could raise or lower the barrier. Each migration barrier counts from the lowest state in its own cell, so where the boundary binds the mover it can have a higher one than the crystal and still carry more.", "known_errors": "In random cases with a gap, a second search, twice as hard and on another potential, changed the easiest direction's value by 0.14 eV on average (10% of the mean value), and by over 0.1 eV in 2 of 12, and the other direction's by 0.05 eV on average (3% of the mean value), and by over 0.1 eV in 1 of 10. In tests, mostly of metals' grain boundaries, a new search in a cell of about twice the area changed the easiest direction's value by 0.15 eV on average (8% of the mean value), and by over 0.1 eV in 7 of 12, and the other direction's by 0.13 eV on average (6% of the mean value), and by over 0.1 eV in 3 of 11. One ordered boundary or interface at 0 K isn't a real one, which is more disordered and has many routes.", "lab_check": "This sort missed its lab check, of migration barriers in oxides. The mean error of r²SCAN was 2.69 eV for 6 measured activation energies, none in HfO₂ (75% of their size, with all of ours too low). Differences between movers in one oxide were off by 2.33 eV, or 166% of their measured size. A measured one can include the cost of forming the defect, which a migration barrier doesn't.", "clean_boundary": {"method": "r²SCAN", "crystal": "monoclinic", "disorientation_deg": 89.54, "energy_J_m2": 0.725, "excess_volume_A": -0.14, "roomiest_hole_radius_A": 2.13, "roomiest_hole_radius_in_the_bulk_A": 2.03, "repeat_in_coincidence_cells": 1, "found_by": "A search of 1,266 trials on interatomic potentials, ranked by the learned PET-MAD, varied the grains' slide, the boundary's number of atoms and its repeat, at the crystal's composition. r²SCAN relaxed the lowest candidates, and this is the lowest of those that ended soundly, or the simplest that ties with it. Another form lies within 3% of its energy.", "electron's_potential_in_the_upper_grain_over_the_lower_eV": -0.46, "parted_faces": "That work of separation is to the faces that its cut leaves. "}, "gap_of_the_perfect_crystal_eV": {"r²SCAN": 4.59, "HSE06": 5.68, "DD-PBE0": 6.15, "PBEsol": 4.0}, "doubts": ["Some of these results are doubtful; see the notes after them."], "in_the_perfect_crystal": [{"defect": "N in place of O, with one O vacancy", "searched": {"PET-MAD": {"starts": 105, "forms": 77, "paths": 294}, "r²SCAN": {"forms": 24, "paths": 5, "further_tops_looked_at": 3}}, "forms": [{"form": "A", "N": {"neighbours_A": {"Hf": [2.06, 2.1, 2.25, 2.29]}, "next_atom_beyond_those_A": 2.64, "Voronoi_volume_A3": 13.7, "from_the_nearest_O_site_A": 0.36, "Bader_charge_e": -1.8}, "emptiest_O_site_before_it_was_emptied": {"neighbours_A": {"Hf": [2.04, 2.05, 2.14]}, "next_atom_beyond_those_A": 2.53, "Voronoi_volume_A3": 13.2}, "nearest_atom_to_that_site_now_A": 2.18, "N_to_that_A": 2.18, "levels": {"r²SCAN": {"highest_filled": {"eV": 0.08, "share_near_the_defect": 0.62}, "lowest_empty": {"eV": 4.11, "share_near_the_defect": 0.83}}, "HSE06": {"highest_filled": {"eV": 0.15, "share_near_the_defect": 0.7}, "lowest_empty": {"eV": 5.16, "share_near_the_defect": 0.84}}}, "over_the_lowest_form_eV": {"r²SCAN": 0.0}}, {"form": "B", "N": {"neighbours_A": {"Hf": [2.03, 2.05, 2.06]}, "next_atom_beyond_those_A": 2.56, "Voronoi_volume_A3": 14.5, "from_the_nearest_O_site_A": 0.49, "Bader_charge_e": -1.71}, "emptiest_O_site_before_it_was_emptied": {"neighbours_A": {"Hf": [2.04, 2.05, 2.14]}, "next_atom_beyond_those_A": 2.53, "Voronoi_volume_A3": 13.2}, "nearest_atom_to_that_site_now_A": 2.2, "N_to_that_A": 2.34, "levels": {"r²SCAN": {"highest_filled": {"eV": 0.54, "share_near_the_defect": 0.86}, "lowest_empty": {"eV": 4.06, "share_near_the_defect": 0.83}}}, "over_the_lowest_form_eV": {"r²SCAN": 0.79}}, {"form": "C", "N": {"neighbours_A": {"Hf": [1.98, 2.05, 2.12]}, "next_atom_beyond_those_A": 2.64, "Voronoi_volume_A3": 14.4, "from_the_nearest_O_site_A": 0.2, "Bader_charge_e": -1.68}, "emptiest_O_site_before_it_was_emptied": {"neighbours_A": {"Hf": [2.04, 2.05, 2.14]}, "next_atom_beyond_those_A": 2.53, "Voronoi_volume_A3": 13.2}, "nearest_atom_to_that_site_now_A": 2.15, "N_to_that_A": 2.65, "levels": {"r²SCAN": {"highest_filled": {"eV": 0.78, "share_near_the_defect": 0.91}, "lowest_empty": {"eV": 4.03, "share_near_the_defect": 0.83}}}, "over_the_lowest_form_eV": {"r²SCAN": 0.9}}, {"form": "D", "N": {"neighbours_A": {"Hf": [2.0, 2.02, 2.13]}, "next_atom_beyond_those_A": 2.62, "Voronoi_volume_A3": 14.2, "from_the_nearest_O_site_A": 0.11, "Bader_charge_e": -1.69}, "emptiest_O_site_before_it_was_emptied": {"neighbours_A": {"Hf": [2.04, 2.05, 2.14]}, "next_atom_beyond_those_A": 2.53, "Voronoi_volume_A3": 13.2}, "nearest_atom_to_that_site_now_A": 2.22, "N_to_that_A": 2.69, "levels": {"r²SCAN": {"highest_filled": {"eV": 0.9, "share_near_the_defect": 0.93}, "lowest_empty": {"eV": 3.94, "share_near_the_defect": 0.84}}}, "over_the_lowest_form_eV": {"r²SCAN": 0.99}}], "main_hops": [{"hop": 1, "between_forms": ["B", "D"], "atoms_that_move_A": [["N", 2.24]], "N_at_the_top": {"neighbours_A": {"Hf": [1.99, 2.02]}, "next_atom_beyond_those_A": 2.76, "Voronoi_volume_A3": 15.1, "Bader_charge_e": -1.71}, "levels": {"r²SCAN": {"highest_filled": {"eV": 1.16, "share_near_the_defect": 0.94}, "lowest_empty": {"eV": 4.02, "share_near_the_defect": 0.83}}}, "top_over_its_two_ends_eV": {"r²SCAN": [0.79, 0.58]}, "top_over_the_lowest_form_eV": {"r²SCAN": 1.58}}, {"hop": 2, "between_forms": ["C", "one that isn't listed"], "atoms_that_move_A": [["O", 2.53]], "O_at_the_top": {"neighbours_A": {"Hf": [2.02, 2.21]}, "next_atom_beyond_those_A": 2.65, "Voronoi_volume_A3": 15.3, "Bader_charge_e": -1.38}, "levels": {"r²SCAN": {"highest_filled": {"eV": 0.94, "share_near_the_defect": 0.94}, "lowest_empty": {"eV": 4.15, "share_near_the_defect": 0.82}}}, "top_over_the_lowest_form_eV": {"r²SCAN": 2.04}}, {"hop": 3, "between_forms": ["C", "D"], "atoms_that_move_A": [["O", 2.34]], "O_at_the_top": {"neighbours_A": {"Hf": [1.89, 1.92]}, "next_atom_beyond_those_A": 2.48, "Voronoi_volume_A3": 15.8, "Bader_charge_e": -1.3}, "levels": {"r²SCAN": {"highest_filled": {"eV": 0.93, "share_near_the_defect": 0.93}, "lowest_empty": {"eV": 4.68, "share_near_the_defect": 0.1}}, "HSE06": {"highest_filled": {"eV": 1.1, "share_near_the_defect": 0.94}, "lowest_empty": {"eV": 5.79, "share_near_the_defect": 0.1}}}, "top_over_its_two_ends_eV": {"r²SCAN": [1.22, 1.13]}, "top_over_the_lowest_form_eV": {"r²SCAN": 2.12}}], "lowest_route_in_any_direction": {"hops_in_a_repeat": 10, "repeat_A": 5.29, "highest_hop": 3, "migration_barrier_eV": {"r²SCAN": 2.12, "HSE06": 2.11, "DD-PBE0": 2.09, "PBEsol": 2.06}}}], "at_the_boundary": [{"defect": "N in place of O, with one O vacancy", "searched": {"PET-MAD": {"starts": 292, "forms": 247, "paths": 241}, "r²SCAN": {"forms": 54, "paths": 26, "further_tops_looked_at": 5}}, "forms": [{"form": "A", "N": {"height_A": 0.31, "neighbours_A": {"Hf": [2.04, 2.19, 2.22, 2.25]}, "next_atom_beyond_those_A": 2.62, "Voronoi_volume_A3": 13.7, "from_the_nearest_O_site_A": 0.25, "Bader_charge_e": -1.8}, "emptiest_O_site_before_it_was_emptied": {"height_A": 0.91, "neighbours_A": {"Hf": [2.02, 2.22, 2.33], "O": [2.47, 2.58]}, "next_atom_beyond_those_A": 2.68, "Voronoi_volume_A3": 12.8}, "nearest_atom_to_that_site_now_A": 1.81, "N_to_that_A": 2.55, "levels": {"r²SCAN": {"highest_filled": {"eV": 0.35, "share_near_the_defect": 0.0}, "lowest_empty": {"eV": 4.48, "share_near_the_defect": 0.21}}, "HSE06": {"highest_filled": {"eV": 0.38, "share_near_the_defect": 0.0}, "lowest_empty": {"eV": 5.6, "share_near_the_defect": 0.23}}}, "over_the_lowest_form_eV": {"r²SCAN": 0.0}}, {"form": "B", "N": {"height_A": 0.34, "neighbours_A": {"Hf": [2.04, 2.08, 2.11, 2.14]}, "next_atom_beyond_those_A": 2.48, "Voronoi_volume_A3": 11.2, "from_the_nearest_O_site_A": 0.11, "Bader_charge_e": -1.72}, "emptiest_O_site_before_it_was_emptied": {"height_A": 0.91, "neighbours_A": {"Hf": [2.02, 2.22, 2.33], "O": [2.47, 2.58]}, "next_atom_beyond_those_A": 2.68, "Voronoi_volume_A3": 12.8}, "nearest_atom_to_that_site_now_A": 1.85, "N_to_that_A": 2.88, "levels": {"r²SCAN": {"highest_filled": {"eV": 0.36, "share_near_the_defect": 0.0}, "lowest_empty": {"eV": 4.5, "share_near_the_defect": 0.14}}}, "over_the_lowest_form_eV": {"r²SCAN": 0.49}}, {"form": "C", "N": {"height_A": 0.26, "neighbours_A": {"Hf": [2.09, 2.15, 2.27, 2.28]}, "next_atom_beyond_those_A": 2.59, "Voronoi_volume_A3": 12.7, "from_the_nearest_O_site_A": 0.16, "Bader_charge_e": -1.75}, "emptiest_O_site_before_it_was_emptied": {"height_A": 0.91, "neighbours_A": {"Hf": [2.02, 2.22, 2.33], "O": [2.47, 2.58]}, "next_atom_beyond_those_A": 2.68, "Voronoi_volume_A3": 12.8}, "nearest_atom_to_that_site_now_A": 1.51, "N_to_that_A": 5.06, "host_atoms_well_off_their_sites": 1, "levels": {"r²SCAN": {"highest_filled": {"eV": 0.34, "share_near_the_defect": 0.01}, "lowest_empty": {"eV": 4.49, "share_near_the_defect": 0.28}}}, "over_the_lowest_form_eV": {"r²SCAN": 0.55}}, {"form": "D", "N": {"height_A": 0.37, "neighbours_A": {"Hf": [2.06, 2.29, 2.31], "O": [2.47, 2.71]}, "next_atom_beyond_those_A": 2.73, "Voronoi_volume_A3": 12.5, "from_the_nearest_O_site_A": 0.59, "Bader_charge_e": -1.74}, "emptiest_O_site_before_it_was_emptied": {"height_A": 0.91, "neighbours_A": {"Hf": [2.02, 2.22, 2.33], "O": [2.47, 2.58]}, "next_atom_beyond_those_A": 2.68, "Voronoi_volume_A3": 12.8}, "nearest_atom_to_that_site_now_A": 1.37, "N_to_that_A": 5.04, "host_atoms_well_off_their_sites": 1, "levels": {"r²SCAN": {"highest_filled": {"eV": 0.82, "share_near_the_defect": 0.91}, "lowest_empty": {"eV": 4.35, "share_near_the_defect": 0.58}}}, "over_the_lowest_form_eV": {"r²SCAN": 0.87}}, {"form": "E", "N": {"height_A": 0.39, "neighbours_A": {"Hf": [2.09, 2.23, 2.23, 2.3]}, "next_atom_beyond_those_A": 2.71, "Voronoi_volume_A3": 13.8, "from_the_nearest_O_site_A": 0.16, "Bader_charge_e": -1.81}, "emptiest_O_site_before_it_was_emptied": {"height_A": 2.13, "neighbours_A": {"Hf": [2.17, 2.18, 2.22, 2.32], "O": [2.55, 2.58, 2.63, 2.71]}, "next_atom_beyond_those_A": 2.73, "Voronoi_volume_A3": 12.3}, "nearest_atom_to_that_site_now_A": 2.23, "N_to_that_A": 2.56, "levels": {"r²SCAN": {"highest_filled": {"eV": 0.31, "share_near_the_defect": 0.0}, "lowest_empty": {"eV": 3.79, "share_near_the_defect": 0.84}}}, "over_the_lowest_form_eV": {"r²SCAN": 2.23}}, {"form": "F", "N": {"height_A": 0.2, "neighbours_A": {"Hf": [2.08, 2.13, 2.14]}, "next_atom_beyond_those_A": 2.42, "Voronoi_volume_A3": 12.7, "from_the_nearest_O_site_A": 0.1, "Bader_charge_e": -1.75}, "emptiest_O_site_before_it_was_emptied": {"height_A": 2.13, "neighbours_A": {"Hf": [2.17, 2.18, 2.22, 2.32], "O": [2.55, 2.58, 2.63, 2.71]}, "next_atom_beyond_those_A": 2.73, "Voronoi_volume_A3": 12.3}, "nearest_atom_to_that_site_now_A": 2.23, "N_to_that_A": 3.86, "levels": {"r²SCAN": {"highest_filled": {"eV": 0.31, "share_near_the_defect": 0.0}, "lowest_empty": {"eV": 3.86, "share_near_the_defect": 0.84}}}, "over_the_lowest_form_eV": {"r²SCAN": 2.57}}, {"form": "G", "N": {"height_A": 1.97, "neighbours_A": {"Hf": [2.15, 2.2, 2.21, 2.26]}, "next_atom_beyond_those_A": 2.59, "Voronoi_volume_A3": 13.8, "from_the_nearest_O_site_A": 0.2, "Bader_charge_e": -1.79}, "emptiest_O_site_before_it_was_emptied": {"height_A": 0.26, "neighbours_A": {"Hf": [2.17, 2.21, 2.24, 2.38], "O": [2.61, 2.64, 2.65, 2.71]}, "next_atom_beyond_those_A": 2.8, "Voronoi_volume_A3": 13.0}, "nearest_atom_to_that_site_now_A": 2.39, "N_to_that_A": 2.52, "levels": {"r²SCAN": {"highest_filled": {"eV": 0.5, "share_near_the_defect": 0.77}, "lowest_empty": {"eV": 3.9, "share_near_the_defect": 0.79}}}, "over_the_lowest_form_eV": {"r²SCAN": 2.71}}], "main_hops": [{"hop": 1, "between_forms": ["D", "B"], "atoms_that_move_A": [["N", 2.58], ["O", 2.43], ["O", 1.37], ["O", 0.86]], "N_at_the_top": {"height_A": 0.47, "neighbours_A": {"Hf": [2.0, 2.1]}, "next_atom_beyond_those_A": 2.41, "Voronoi_volume_A3": 13.5, "Bader_charge_e": -1.75}, "levels": {"r²SCAN": {"highest_filled": {"eV": 0.91, "share_near_the_defect": 0.96}, "lowest_empty": {"eV": 4.42, "share_near_the_defect": 0.71}}, "HSE06": {"highest_filled": {"eV": 1.02, "share_near_the_defect": 0.96}, "lowest_empty": {"eV": 5.49, "share_near_the_defect": 0.73}}}, "top_over_its_two_ends_eV": {"r²SCAN": [1.99, 2.37]}, "top_over_the_lowest_form_eV": {"r²SCAN": 2.86}}, {"hop": 2, "between_forms": ["C", "F"], "atoms_that_move_A": [["O", 2.57], ["O", 2.34], ["O", 0.97]], "O_at_the_top": {"height_A": 0.53, "neighbours_A": {"Hf": [2.08, 2.11]}, "next_atom_beyond_those_A": 2.44, "Voronoi_volume_A3": 12.7, "Bader_charge_e": -1.36}, "levels": {"r²SCAN": {"highest_filled": {"eV": 0.29, "share_near_the_defect": 0.0}, "lowest_empty": {"eV": 4.35, "share_near_the_defect": 0.82}}, "HSE06": {"highest_filled": {"eV": 0.31, "share_near_the_defect": 0.0}, "lowest_empty": {"eV": 5.43, "share_near_the_defect": 0.83}}}, "top_over_its_two_ends_eV": {"r²SCAN": [2.34, 0.32]}, "top_over_the_lowest_form_eV": {"r²SCAN": 2.89}}, {"hop": 3, "between_forms": ["G", "E"], "atoms_that_move_A": [["N", 2.37]], "N_at_the_top": {"height_A": 1.2, "neighbours_A": {"Hf": [1.97, 2.0]}, "next_atom_beyond_those_A": 2.66, "Voronoi_volume_A3": 16.5, "Bader_charge_e": -1.72}, "levels": {"r²SCAN": {"highest_filled": {"eV": 1.3, "share_near_the_defect": 0.93}, "lowest_empty": {"eV": 4.42, "share_near_the_defect": 0.63}}, "HSE06": {"highest_filled": {"eV": 1.48, "share_near_the_defect": 0.94}, "lowest_empty": {"eV": 5.44, "share_near_the_defect": 0.71}}}, "top_over_its_two_ends_eV": {"r²SCAN": [1.15, 1.63]}, "top_over_the_lowest_form_eV": {"r²SCAN": 3.86}}], "lowest_route_along_[100]": {"hops_in_a_repeat": 12, "repeat_A": {"[100]": 5.11, "normal to [100]": 0.0}, "highest_hop": 2, "migration_barrier_eV": {"r²SCAN": 2.89, "HSE06": 2.9, "DD-PBE0": 2.88, "PBEsol": 2.78}}, "lowest_route_along_the_normal_to_[100]": {"hops_in_a_repeat": 15, "repeat_A": {"[100]": 0.87, "normal to [100]": 7.36}, "highest_hop": 3, "migration_barrier_eV": {"r²SCAN": 3.86, "HSE06": 4.02, "DD-PBE0": 3.98, "PBEsol": 3.69}}}], "result": {"in the perfect crystal": {"migration_barrier_eV": {"r²SCAN": 2.12, "HSE06": 2.11, "DD-PBE0": 2.09, "PBEsol": 2.06}}, "along [100]": {"migration_barrier_eV": {"r²SCAN": 2.89, "HSE06": 2.9, "DD-PBE0": 2.88, "PBEsol": 2.78}}, "along the normal to [100]": {"migration_barrier_eV": {"r²SCAN": 3.86, "HSE06": 4.02, "DD-PBE0": 3.98, "PBEsol": 3.69}}, "easiest_direction_less_the_perfect_crystal_eV": {"r²SCAN": 0.77, "HSE06": 0.79, "DD-PBE0": 0.79, "PBEsol": 0.71}, "agreement": "The methods agree on the sign. In r²SCAN, HSE06, DD-PBE0 and PBEsol the migration barrier is higher along the boundary. They span 0.08 eV, or 10% of the largest. A charged cell gives no segregation energy, so this doesn't say whether the boundary carries more or less than the crystal. A barrier can be higher only because the defect is bound.", "log10_rates": {"about": "The common logarithm of (kT/h) exp(−E/kT), per second, with that migration barrier as E. The prefactor is assumed, and entropies and correlation are left out, so it may be off by a few powers of ten. It's for a defect that is already there.", "at_400_C": {"easiest direction": {"r²SCAN": -8.5, "HSE06": -8.6, "DD-PBE0": -8.4, "PBEsol": -7.7, "spread": 0.9}, "perfect crystal": {"r²SCAN": -2.7, "HSE06": -2.7, "DD-PBE0": -2.5, "PBEsol": -2.3, "spread": 0.4}}, "at_1000_C": {"easiest direction": {"r²SCAN": 2.0, "HSE06": 1.9, "DD-PBE0": 2.0, "PBEsol": 2.4, "spread": 0.5}, "perfect crystal": {"r²SCAN": 5.0, "HSE06": 5.1, "DD-PBE0": 5.2, "PBEsol": 5.3, "spread": 0.3}}}}, "structures": {"of": "N in place of O, with one O vacancy, at the boundary, relaxed in r²SCAN", "cell_A": [[9.3556, -7.3571, 0.0], [5.9847, 7.3571, 0.0], [-0.0218, 0.1695, 32.8333]], "boundary_at_z_A": 16.42, "symbols": "Hf Hf Hf Hf Hf Hf Hf Hf Hf Hf Hf Hf O O O O O O O O O O O O O O O O O O O O O O O O O O O Hf Hf Hf Hf Hf Hf Hf Hf Hf Hf Hf Hf Hf Hf Hf Hf Hf Hf Hf Hf Hf Hf Hf Hf Hf Hf Hf Hf Hf Hf Hf Hf Hf Hf Hf Hf Hf Hf Hf Hf Hf Hf Hf Hf Hf Hf Hf Hf Hf Hf Hf Hf Hf Hf Hf Hf Hf Hf Hf Hf Hf Hf Hf Hf Hf Hf Hf Hf Hf Hf Hf Hf Hf Hf Hf Hf Hf Hf Hf Hf Hf Hf Hf Hf Hf Hf Hf Hf Hf Hf Hf Hf Hf Hf Hf Hf O O O O O O O O O O O O O O O O O O O O O O O O O O O O O O O O O O O O O O O O O O O O O O O O O O O O O O O O O O O O O O O O O O O O O O O O O O O O O O O O O O O O O O O O O O O O O O O O O O O O O O O O O O O O O O O O O O O O O O O O O O O O O O O O O O O O O O O O O O O O O O O O O O O O O O O O O O O O O O O O O O O O O O O O O O O O O O O O O O O O O O O O O O O N", "lowest_form_A": [[5.15, 6.66, 30.52], [4.84, 2.72, 30.76], [2.14, 1.22, 32.44], [2.81, 4.78, 32.51], [10.27, 6.66, 30.52], [9.95, 2.72, 30.76], [7.25, 1.22, 32.44], [7.92, 4.78, 32.51], [15.38, 6.66, 30.52], [15.07, 2.72, 30.76], [12.37, 1.22, 32.44], [13.04, 4.78, 32.51], [0.29, 0.62, 0.23], [1.7, 5.39, 1.12], [0.68, 0.89, 30.3], [4.06, 4.68, 30.62], [3.3, 1.21, 30.68], [1.67, 5.6, 31.04], [1.12, 3.09, 32.28], [4.02, 6.58, 32.41], [3.61, 2.86, 32.51], [5.4, 0.62, 0.23], [6.82, 5.39, 1.12], [5.79, 0.89, 30.3], [9.18, 4.68, 30.62], [8.42, 1.21, 30.68], [6.78, 5.6, 31.04], [6.23, 3.09, 32.28], [9.13, 6.58, 32.41], [8.73, 2.86, 32.51], [10.51, 0.62, 0.23], [11.93, 5.39, 1.12], [10.91, 0.89, 30.3], [14.29, 4.68, 30.62], [13.53, 1.21, 30.68], [11.9, 5.6, 31.04], [11.35, 3.09, 32.28], [14.25, 6.58, 32.41], [13.84, 2.86, 32.51], [4.78, 2.35, 1.47], [5.2, 6.49, 1.66], [2.54, 4.57, 2.97], [2.07, 1.17, 3.35], [4.78, 6.12, 5.06], [4.32, 2.76, 5.42], [1.67, 0.92, 6.66], [2.12, 4.91, 6.93], [3.89, 2.45, 8.8], [4.33, 6.44, 9.08], [1.68, 4.6, 10.31], [1.24, 1.23, 10.62], [3.9, 6.14, 12.43], [3.47, 2.78, 12.76], [0.89, 0.91, 14.02], [1.16, 4.98, 14.31], [2.91, 2.49, 16.06], [3.62, 6.29, 16.19], [1.08, 4.79, 17.84], [0.79, 0.87, 18.09], [3.43, 2.71, 19.39], [3.83, 6.12, 19.71], [1.2, 1.24, 21.52], [1.62, 4.62, 21.83], [4.3, 6.5, 23.07], [3.86, 2.52, 23.38], [2.08, 5.01, 25.21], [1.64, 1.02, 25.51], [4.32, 2.91, 26.75], [4.76, 6.29, 27.07], [2.13, 1.43, 28.86], [2.51, 4.84, 29.17], [9.89, 2.35, 1.47], [10.31, 6.48, 1.66], [7.65, 4.57, 2.96], [7.18, 1.17, 3.35], [9.89, 6.12, 5.06], [9.43, 2.76, 5.42], [6.78, 0.92, 6.67], [7.22, 4.9, 6.92], [9.0, 2.44, 8.79], [9.45, 6.42, 9.06], [6.8, 4.59, 10.29], [6.33, 1.22, 10.67], [9.06, 6.15, 12.36], [8.58, 2.73, 12.74], [5.88, 0.84, 14.09], [6.4, 4.87, 14.22], [8.29, 2.71, 16.06], [8.9, 6.32, 16.12], [6.28, 4.84, 17.81], [5.89, 0.87, 18.04], [8.52, 2.7, 19.41], [8.94, 6.1, 19.73], [6.3, 1.24, 21.5], [6.74, 4.61, 21.84], [9.42, 6.5, 23.07], [8.98, 2.52, 23.38], [7.19, 5.01, 25.21], [6.75, 1.02, 25.51], [9.44, 2.91, 26.75], [9.87, 6.29, 27.07], [7.24, 1.43, 28.86], [7.63, 4.84, 29.17], [15.0, 2.35, 1.47], [15.42, 6.49, 1.66], [12.77, 4.57, 2.96], [12.29, 1.17, 3.35], [15.0, 6.12, 5.06], [14.54, 2.76, 5.42], [11.9, 0.92, 6.66], [12.34, 4.9, 6.93], [14.12, 2.44, 8.79], [14.55, 6.42, 9.07], [11.91, 4.57, 10.31], [11.45, 1.21, 10.65], [14.12, 6.14, 12.39], [13.66, 2.74, 12.77], [11.01, 0.84, 14.07], [11.42, 4.97, 14.32], [13.4, 2.72, 16.06], [14.05, 6.31, 16.16], [11.34, 4.8, 17.81], [11.0, 0.89, 18.09], [13.65, 2.69, 19.42], [14.03, 6.11, 19.73], [11.41, 1.23, 21.52], [11.85, 4.61, 21.84], [14.53, 6.5, 23.07], [14.09, 2.52, 23.38], [12.31, 5.01, 25.21], [11.87, 1.02, 25.51], [14.55, 2.91, 26.75], [14.98, 6.29, 27.07], [12.35, 1.43, 28.86], [12.74, 4.84, 29.17], [3.03, 0.94, 1.43], [4.08, 4.46, 1.46], [1.39, 2.93, 2.32], [0.2, 0.62, 2.69], [3.58, 6.49, 3.21], [3.68, 2.71, 3.37], [0.76, 5.45, 3.48], [1.0, 1.93, 4.92], [3.18, 4.63, 5.0], [3.24, 0.8, 5.16], [1.4, 6.71, 5.98], [5.46, 4.35, 6.03], [2.76, 2.87, 6.93], [3.68, 6.39, 7.05], [5.04, 1.83, 7.24], [0.98, 5.54, 8.52], [2.33, 0.97, 8.69], [3.26, 4.5, 8.85], [0.53, 3.01, 9.71], [4.6, 0.64, 9.75], [2.77, 6.54, 10.59], [2.82, 2.73, 10.75], [5.11, 5.58, 10.91], [5.21, 1.83, 12.28], [2.33, 4.66, 12.38], [2.42, 0.83, 12.52], [5.58, 6.71, 13.62], [4.66, 4.35, 13.33], [1.87, 2.9, 14.23], [2.89, 6.36, 14.34], [4.25, 1.96, 14.65], [5.24, 6.69, 18.17], [2.46, 4.57, 16.14], [5.18, 5.09, 16.02], [4.28, 1.99, 17.48], [2.57, 6.33, 17.92], [1.84, 2.82, 18.0], [4.61, 4.31, 18.88], [2.34, 0.8, 19.62], [2.29, 4.66, 19.82], [5.07, 1.57, 19.89], [5.12, 5.74, 21.21], [2.76, 2.7, 21.41], [2.74, 6.58, 21.6], [0.39, 3.07, 22.24], [4.66, 0.7, 22.6], [3.2, 4.55, 23.28], [2.31, 1.06, 23.48], [0.84, 5.41, 23.64], [5.11, 2.12, 24.92], [3.64, 6.47, 25.09], [2.75, 2.98, 25.28], [1.28, 6.83, 25.94], [5.56, 4.46, 26.34], [3.21, 0.95, 26.96], [3.18, 4.84, 27.15], [0.82, 1.77, 27.33], [0.88, 6.01, 28.66], [3.68, 2.87, 28.75], [3.63, 6.73, 28.96], [1.3, 3.27, 29.52], [8.14, 0.94, 1.43], [9.2, 4.46, 1.46], [6.5, 2.93, 2.32], [5.31, 0.62, 2.7], [8.69, 6.49, 3.21], [8.79, 2.71, 3.37], [5.88, 5.46, 3.48], [6.1, 1.92, 4.92], [8.29, 4.63, 5.0], [8.35, 0.8, 5.16], [6.51, 6.71, 5.99], [10.58, 4.35, 6.03], [7.87, 2.86, 6.92], [8.79, 6.39, 7.05], [10.14, 1.81, 7.23], [6.07, 5.5, 8.52], [7.42, 0.96, 8.7], [8.36, 4.49, 8.82], [5.62, 3.02, 9.77], [9.71, 0.64, 9.75], [7.88, 6.55, 10.58], [7.94, 2.71, 10.74], [10.12, 5.41, 10.81], [10.34, 1.85, 12.26], [7.43, 4.63, 12.35], [7.52, 0.83, 12.53], [10.9, 6.68, 13.08], [9.71, 4.38, 13.41], [7.02, 2.84, 14.27], [8.02, 6.36, 14.27], [9.4, 1.92, 14.62], [10.8, 6.75, 15.53], [7.55, 4.63, 16.06], [7.07, 0.93, 16.16], [10.04, 4.42, 16.23], [9.38, 1.94, 17.55], [7.76, 6.29, 17.93], [6.99, 2.86, 17.92], [10.37, 6.65, 18.26], [9.74, 4.26, 19.02], [7.42, 0.81, 19.6], [7.36, 4.65, 19.82], [10.16, 1.52, 19.92], [10.24, 5.75, 21.24], [7.87, 2.7, 21.42], [7.85, 6.57, 21.61], [5.49, 3.07, 22.22], [9.77, 0.69, 22.63], [8.32, 4.55, 23.29], [7.41, 1.06, 23.47], [5.94, 5.4, 23.64], [10.23, 2.12, 24.92], [8.76, 6.47, 25.09], [7.86, 2.98, 25.28], [6.39, 6.83, 25.94], [10.68, 4.46, 26.34], [8.32, 0.95, 26.96], [8.3, 4.84, 27.15], [5.94, 1.77, 27.33], [6.0, 6.01, 28.66], [8.8, 2.87, 28.75], [8.74, 6.73, 28.96], [6.41, 3.27, 29.52], [13.26, 0.94, 1.43], [14.31, 4.46, 1.46], [11.62, 2.93, 2.32], [10.42, 0.62, 2.7], [13.8, 6.49, 3.21], [13.9, 2.71, 3.37], [10.99, 5.45, 3.48], [11.22, 1.93, 4.92], [13.4, 4.63, 5.0], [13.47, 0.8, 5.16], [11.62, 6.71, 5.99], [15.69, 4.36, 6.04], [12.98, 2.86, 6.92], [13.91, 6.39, 7.05], [15.26, 1.83, 7.22], [11.2, 5.53, 8.51], [12.54, 0.96, 8.7], [13.48, 4.48, 8.83], [10.76, 2.99, 9.71], [14.85, 0.65, 9.69], [12.97, 6.54, 10.58], [13.05, 2.7, 10.75], [15.23, 5.44, 10.83], [15.42, 1.78, 12.23], [12.53, 4.61, 12.38], [12.62, 0.82, 12.56], [15.97, 6.69, 13.11], [14.83, 4.36, 13.39], [12.13, 2.87, 14.3], [13.18, 6.38, 14.33], [14.52, 1.89, 14.65], [15.97, 6.72, 15.58], [12.64, 4.65, 16.1], [12.18, 0.93, 16.17], [15.15, 4.42, 16.22], [14.5, 1.96, 17.57], [12.85, 6.33, 17.9], [12.09, 2.83, 17.95], [15.45, 6.63, 18.25], [14.87, 4.26, 19.04], [12.54, 0.79, 19.61], [12.49, 4.65, 19.82], [15.27, 1.52, 19.96], [15.35, 5.76, 21.23], [12.98, 2.69, 21.42], [12.96, 6.58, 21.6], [10.6, 3.07, 22.23], [14.89, 0.69, 22.63], [13.43, 4.55, 23.28], [12.52, 1.06, 23.48], [11.06, 5.41, 23.65], [15.34, 2.12, 24.92], [13.87, 6.47, 25.09], [12.98, 2.98, 25.28], [11.51, 6.83, 25.94], [15.79, 4.46, 26.34], [13.44, 0.95, 26.96], [13.41, 4.84, 27.15], [11.05, 1.77, 27.33], [11.11, 6.01, 28.66], [13.91, 2.87, 28.75], [13.85, 6.73, 28.96], [11.52, 3.27, 29.52], [1.72, 0.84, 16.11]], "top_of_the_easiest_route_A": [[5.15, 6.66, 30.52], [4.84, 2.72, 30.76], [2.14, 1.22, 32.44], [2.81, 4.78, 32.51], [10.27, 6.66, 30.52], [9.95, 2.72, 30.76], [7.25, 1.22, 32.44], [7.92, 4.78, 32.51], [15.38, 6.66, 30.52], [15.07, 2.72, 30.76], [12.37, 1.22, 32.44], [13.04, 4.78, 32.51], [0.29, 0.62, 0.23], [1.7, 5.39, 1.12], [0.68, 0.89, 30.3], [4.06, 4.68, 30.62], [3.3, 1.21, 30.68], [1.67, 5.6, 31.04], [1.12, 3.09, 32.28], [4.02, 6.58, 32.41], [3.61, 2.86, 32.51], [5.4, 0.62, 0.23], [6.82, 5.39, 1.12], [5.79, 0.89, 30.3], [9.18, 4.68, 30.62], [8.42, 1.21, 30.68], [6.78, 5.6, 31.04], [6.23, 3.09, 32.28], [9.13, 6.58, 32.41], [8.73, 2.86, 32.51], [10.51, 0.62, 0.23], [11.93, 5.39, 1.12], [10.91, 0.89, 30.3], [14.29, 4.68, 30.62], [13.53, 1.21, 30.68], [11.9, 5.6, 31.04], [11.35, 3.09, 32.28], [14.25, 6.58, 32.41], [13.84, 2.86, 32.51], [4.78, 2.35, 1.47], [5.19, 6.48, 1.65], [2.54, 4.56, 2.96], [2.06, 1.16, 3.35], [4.77, 6.11, 5.06], [4.31, 2.75, 5.41], [1.66, 0.91, 6.66], [2.11, 4.9, 6.92], [3.88, 2.44, 8.77], [4.31, 6.41, 9.06], [1.64, 4.58, 10.31], [1.21, 1.21, 10.64], [3.91, 6.15, 12.39], [3.6, 2.81, 12.56], [0.76, 0.75, 14.04], [1.14, 5.2, 14.3], [3.37, 2.84, 16.2], [3.88, 6.21, 16.14], [1.13, 4.78, 17.81], [0.83, 0.91, 18.06], [3.47, 2.74, 19.5], [3.86, 6.11, 19.71], [1.19, 1.24, 21.52], [1.63, 4.63, 21.85], [4.31, 6.52, 23.07], [3.88, 2.52, 23.39], [2.09, 5.02, 25.21], [1.64, 1.02, 25.51], [4.33, 2.91, 26.75], [4.76, 6.3, 27.07], [2.13, 1.43, 28.86], [2.52, 4.84, 29.17], [9.89, 2.35, 1.47], [10.31, 6.48, 1.65], [7.65, 4.56, 2.96], [7.18, 1.16, 3.35], [9.88, 6.11, 5.06], [9.42, 2.75, 5.42], [6.78, 0.92, 6.65], [7.22, 4.9, 6.93], [9.0, 2.44, 8.79], [9.43, 6.43, 9.08], [6.79, 4.59, 10.32], [6.36, 1.21, 10.64], [8.99, 6.14, 12.41], [8.55, 2.76, 12.77], [5.9, 0.84, 14.19], [6.3, 4.96, 14.39], [8.2, 2.66, 16.07], [9.01, 6.58, 16.16], [6.28, 4.81, 17.78], [5.87, 0.85, 18.01], [8.55, 2.69, 19.39], [8.95, 6.12, 19.72], [6.32, 1.23, 21.51], [6.75, 4.62, 21.82], [9.43, 6.51, 23.07], [8.99, 2.52, 23.37], [7.2, 5.01, 25.2], [6.76, 1.02, 25.51], [9.44, 2.91, 26.75], [9.87, 6.3, 27.07], [7.24, 1.43, 28.86], [7.63, 4.84, 29.17], [15.0, 2.35, 1.47], [15.42, 6.48, 1.65], [12.76, 4.56, 2.96], [12.29, 1.16, 3.35], [15.0, 6.11, 5.06], [14.54, 2.75, 5.42], [11.89, 0.91, 6.66], [12.33, 4.9, 6.92], [14.09, 2.43, 8.8], [14.55, 6.42, 9.06], [11.9, 4.59, 10.3], [11.44, 1.22, 10.67], [14.13, 6.19, 12.37], [13.72, 2.78, 12.74], [11.05, 0.92, 14.08], [11.47, 4.86, 14.24], [13.41, 2.68, 16.06], [14.07, 6.27, 16.18], [11.38, 4.8, 17.82], [11.04, 0.86, 18.02], [13.67, 2.7, 19.42], [14.06, 6.12, 19.72], [11.42, 1.23, 21.49], [11.86, 4.62, 21.83], [14.54, 6.51, 23.07], [14.1, 2.52, 23.38], [12.31, 5.01, 25.2], [11.87, 1.03, 25.51], [14.56, 2.92, 26.75], [14.99, 6.3, 27.07], [12.36, 1.43, 28.86], [12.74, 4.84, 29.17], [3.03, 0.94, 1.43], [4.08, 4.46, 1.46], [1.39, 2.93, 2.32], [0.2, 0.62, 2.7], [3.58, 6.49, 3.21], [3.67, 2.71, 3.37], [0.76, 5.45, 3.48], [0.98, 1.92, 4.92], [3.17, 4.62, 5.0], [3.24, 0.79, 5.16], [1.39, 6.7, 5.99], [5.46, 4.35, 6.03], [2.75, 2.85, 6.91], [3.67, 6.39, 7.04], [5.04, 1.82, 7.22], [0.96, 5.52, 8.52], [2.31, 0.95, 8.7], [3.23, 4.49, 8.81], [0.5, 3.0, 9.71], [4.6, 0.66, 9.74], [2.72, 6.52, 10.62], [2.79, 2.72, 10.66], [4.98, 5.41, 10.81], [5.26, 1.75, 12.32], [2.26, 4.55, 12.47], [2.37, 0.83, 12.47], [5.79, 6.7, 13.03], [4.69, 4.39, 13.28], [3.52, 2.16, 14.39], [2.98, 6.42, 14.31], [5.71, 6.76, 15.46], [2.3, 4.54, 15.94], [1.84, 1.07, 16.14], [4.28, 2.02, 17.73], [2.65, 6.26, 17.84], [1.94, 2.88, 18.0], [5.28, 6.64, 18.19], [4.7, 4.28, 19.07], [2.33, 0.82, 19.64], [2.31, 4.68, 19.85], [5.08, 1.49, 19.95], [5.15, 5.79, 21.23], [2.76, 2.7, 21.47], [2.76, 6.6, 21.6], [0.38, 3.09, 22.22], [4.68, 0.7, 22.64], [3.21, 4.56, 23.29], [2.31, 1.06, 23.49], [0.84, 5.42, 23.65], [5.13, 2.13, 24.93], [3.65, 6.48, 25.09], [2.76, 2.99, 25.29], [1.29, 6.84, 25.95], [5.57, 4.46, 26.35], [3.21, 0.95, 26.96], [3.19, 4.84, 27.16], [0.83, 1.77, 27.33], [0.88, 6.01, 28.66], [3.68, 2.87, 28.75], [3.63, 6.73, 28.96], [1.3, 3.27, 29.53], [8.14, 0.94, 1.43], [9.2, 4.46, 1.46], [6.5, 2.93, 2.32], [5.31, 0.62, 2.69], [8.69, 6.49, 3.21], [8.79, 2.71, 3.37], [5.87, 5.45, 3.48], [6.1, 1.92, 4.92], [8.28, 4.62, 5.0], [8.35, 0.79, 5.16], [6.51, 6.7, 5.98], [10.57, 4.35, 6.04], [7.86, 2.86, 6.92], [8.79, 6.39, 7.05], [10.14, 1.81, 7.23], [6.07, 5.52, 8.51], [7.42, 0.96, 8.7], [8.36, 4.48, 8.84], [5.6, 3.0, 9.77], [9.7, 0.64, 9.76], [7.85, 6.52, 10.57], [7.92, 2.71, 10.74], [10.18, 5.53, 10.88], [10.34, 1.89, 12.26], [7.44, 4.61, 12.39], [7.54, 0.83, 12.55], [10.74, 6.68, 13.42], [9.75, 4.35, 13.34], [6.93, 2.82, 14.32], [8.07, 6.4, 14.36], [9.43, 2.03, 14.63], [10.74, 7.71, 15.89], [7.62, 4.62, 16.11], [7.2, 0.9, 16.19], [10.25, 4.94, 16.05], [9.49, 2.05, 17.48], [7.8, 6.4, 17.85], [7.0, 2.81, 17.95], [10.41, 6.65, 18.3], [9.75, 4.28, 18.94], [7.46, 0.79, 19.57], [7.42, 4.67, 19.8], [10.18, 1.52, 19.88], [10.24, 5.74, 21.23], [7.88, 2.7, 21.39], [7.86, 6.58, 21.61], [5.5, 3.08, 22.22], [9.78, 0.7, 22.61], [8.32, 4.54, 23.28], [7.43, 1.07, 23.48], [5.96, 5.4, 23.64], [10.23, 2.13, 24.92], [8.76, 6.46, 25.09], [7.87, 2.99, 25.29], [6.4, 6.84, 25.94], [10.68, 4.46, 26.34], [8.33, 0.96, 26.96], [8.3, 4.84, 27.16], [5.94, 1.77, 27.33], [6.0, 6.01, 28.66], [8.8, 2.87, 28.75], [8.74, 6.73, 28.96], [6.41, 3.27, 29.53], [13.26, 0.94, 1.43], [14.31, 4.46, 1.46], [11.62, 2.93, 2.32], [10.42, 0.62, 2.69], [13.8, 6.49, 3.21], [13.9, 2.71, 3.38], [10.99, 5.45, 3.48], [11.21, 1.92, 4.92], [13.39, 4.62, 5.0], [13.46, 0.79, 5.16], [11.62, 6.7, 5.99], [15.68, 4.34, 6.04], [12.97, 2.85, 6.92], [13.9, 6.39, 7.05], [15.24, 1.8, 7.24], [11.18, 5.52, 8.52], [12.52, 0.95, 8.71], [13.46, 4.49, 8.82], [10.74, 3.01, 9.73], [14.8, 0.63, 9.78], [12.98, 6.55, 10.58], [13.04, 2.73, 10.74], [15.21, 5.43, 10.83], [15.51, 1.93, 12.29], [12.56, 4.66, 12.36], [12.67, 0.86, 12.52], [16.01, 6.77, 13.03], [14.82, 4.46, 13.44], [12.17, 2.85, 14.24], [13.08, 6.43, 14.36], [14.61, 2.02, 14.62], [15.92, 6.83, 15.48], [12.67, 4.61, 16.05], [12.17, 0.97, 16.14], [15.15, 4.5, 16.23], [14.55, 1.98, 17.55], [12.87, 6.29, 17.87], [12.14, 2.85, 17.95], [15.48, 6.65, 18.18], [14.89, 4.28, 19.02], [12.56, 0.79, 19.56], [12.52, 4.67, 19.82], [15.29, 1.53, 19.92], [15.36, 5.77, 21.22], [12.99, 2.68, 21.41], [12.98, 6.58, 21.6], [10.61, 3.07, 22.21], [14.9, 0.7, 22.64], [13.43, 4.55, 23.28], [12.53, 1.07, 23.48], [11.07, 5.4, 23.64], [15.35, 2.13, 24.92], [13.88, 6.47, 25.09], [12.98, 2.99, 25.28], [11.51, 6.84, 25.94], [15.8, 4.46, 26.34], [13.44, 0.96, 26.96], [13.41, 4.84, 27.15], [11.06, 1.78, 27.33], [11.11, 6.01, 28.66], [13.91, 2.88, 28.75], [13.85, 6.73, 28.96], [11.52, 3.27, 29.53], [4.92, 4.38, 16.17]]}, "notes_on_the_results": {"doubts": ["For N in place of O, with one O vacancy, at the boundary: the two grains differ in potential, which draws its charge to one side, and which a real boundary's space charge would partly screen."]}, "run_times": ["search for forms and paths on the learned potential PET-MAD (323 atoms): 20,082 s on 16 vCPUs (AMD EPYC).", "r²SCAN relaxations of forms, paths and saddles in the DFT code, 68 runs (323 atoms): 25 to 196 s each on one H100.", "search for forms and paths on the learned potential PET-MAD, 13 runs (239 to 323 atoms): 4 to 6,741 s each on 8 vCPUs (AMD EPYC, Intel Xeon).", "r²SCAN single point, with a search for lower electronic states, in the DFT code, 18 runs (239 to 323 atoms): 26 to 54 s each on one H100.", "HSE06 stresses of the perfect crystal, for its lattice, in the DFT code (12 atoms): 42 s on 16 vCPUs (AMD EPYC).", "HSE06 single point, with a search for lower electronic states, in the DFT code, 6 runs (239 to 323 atoms): 86 to 163 s each on one H100.", "r²SCAN electronic permittivity of the perfect crystal (12 atoms): 29 s on 16 vCPUs (AMD EPYC).", "DD-PBE0 stresses of the perfect crystal, for its lattice, in the DFT code (12 atoms): 34 s on 16 vCPUs (AMD EPYC).", "DD-PBE0 single point, with a search for lower electronic states, in the DFT code, 6 runs (239 to 323 atoms): 101 to 198 s each on one H100.", "PBEsol stresses of the perfect crystal, for its lattice, in the DFT code (12 atoms): 10 s on 16 vCPUs (AMD EPYC).", "PBEsol single point, with a search for lower electronic states, in the DFT code, 6 runs (239 to 323 atoms): 17 to 32 s each on one H100.", "r²SCAN single point, with a search for lower electronic states, in the DFT code (324 atoms): 44 s on one H200.", "HSE06 single point, with a search for lower electronic states, in the DFT code, 2 runs (240 to 324 atoms): 86 to 144 s each on one H200.", "DD-PBE0 single point, with a search for lower electronic states, in the DFT code, 2 runs (240 to 324 atoms): 99 to 169 s each on one H200.", "PBEsol single point, with a search for lower electronic states, in the DFT code, 2 runs (240 to 324 atoms): 21 to 27 s each on one H200.", "r²SCAN band edges of the perfect crystal (12 atoms): 5 s on 16 vCPUs (AMD EPYC).", "HSE06 band edges of the perfect crystal (12 atoms): 14 s on 16 vCPUs (AMD EPYC).", "DD-PBE0 band edges of the perfect crystal (12 atoms): 16 s on 16 vCPUs (AMD EPYC).", "PBEsol band edges of the perfect crystal (12 atoms): 4 s on 16 vCPUs (AMD EPYC).", "r²SCAN relaxations of forms, paths and saddles in the DFT code, 35 runs (239 atoms): 142 to 1,446 s each on 16 vCPUs (AMD EPYC 9755, Intel Xeon 6975P-C, Intel Xeon Platinum 8375C, Intel Xeon Platinum 8488C)."]}